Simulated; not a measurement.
{"material": "W(110) on Nb-ended Nb₂AlC(0001) (211 MAX structure)", "family": "metal films on conducting carbides and nitrides", "design": {"metal": "W(110)", "substrate": "Nb2AlC(0001):Nb"}, "interface": "W(110) on Nb-ended Nb₂AlC(0001) (211 MAX structure)", "metal_structure": "bcc", "model": "A clean film on a clean face, at 0 K. It is strained to a common cell with at least six of its atoms to a layer, and never to a smaller one or a multiple of that, even where the two lattices match, so it usually meets the face at many different sites. The work of adhesion is the work to part them, or twice the metal's surface energy if that is less. The contact angle follows from it by the Young–Dupré equation.", "method": "r²SCAN+rVV10 with PAW at 450 eV, in the DFT code. The learned potential PET-MAD searched for the face's reconstruction and the film's placing, and DFT relaxed the lowest that it found, with the ceramic's lower half held and the film's outer layers rigid. There is no dipole correction. Each material's crystal and surface energy, and an insulator's band edges, were calculated once beforehand, and aren't among this design's timed runs.", "check_against_measurements": {"summary": "The work of adhesion was compared with published wetting, mostly read at second hand (Samsonov 1980, Xiao 1996, Nicholas 1998, Frage 2002, and others). Nearly all is of liquid drops, whose works were divided by 0.78, the median ratio of the liquids' measured tensions to the calculated surface energies. Only six pairs on these crystals were scored, too few for a verdict. Changes between Ag, Cu, Co and Ni on TiN were 0.89 J/m² off, against 1.68 for predicting none. The one change of substrate was 2.7 J/m² off, against a single doubtful angle for Co on ZrN, so the least change is supported only for a change of metal. On TiN and TiC, Ag, Cu, Co and Sn came out 0.5 to 1.2 J/m² too high. Pairs that reacted in the laboratory or were disputed were left out, though some are allowed here, such as Co on TiC. The angle was not scored, and the height is unchecked. Those six are all on the rock salt structure. Two that were found later, Cu on Mo₂C and Ag on Ti₂SnC, were missed by 0.1 and 0.2 J/m². The second was calculated to wet fully, so its value is just twice silver's surface energy. The other structures are unchecked, as are films of Sb, Bi and compounds.", "properties": {"work of adhesion": {"bar": "missed, with an error in a change of 1.30 J/m² where at most 0.45 was allowed, on 4 independent changes where 8 were needed", "least_change_taken_as_resolved": "1.5 J/m²"}}}, "warnings": ["This face's ending names its highest atoms, or an ionic crystal's highest cation, which needn't make up its whole outer plane."], "work_of_adhesion_J_per_m2": 5.79, "work_to_part_J_per_m2": 5.79, "work_to_part_before_sides_relax_J_per_m2": 6.02, "work_to_part_by_PET_MAD_J_per_m2": 5.36, "given_back_as_sides_relax_J_per_m2": {"film": 0.1, "ceramic": 0.14}, "contact_angle_degrees": 61, "metal_surface_energy_J_per_m2": 3.91, "ceramic_surface_energy_mean_of_both_faces_J_per_m2": 2.66, "first_layer_above_highest_ceramic_atom_angstrom": 2.43, "first_layer_to_nearest_ceramic_atom": {"W–Nb": {"least_angstrom": 2.64, "mean_angstrom": 2.75, "film_atoms": 6, "film_atoms_near_the_least": 6, "near_means_within_angstrom": 0.35}, "W–C": {"least_angstrom": 3.78, "mean_angstrom": 3.89, "film_atoms": 6, "film_atoms_near_the_least": 6, "near_means_within_angstrom": 0.35}, "W–Al": {"least_angstrom": 7.27, "mean_angstrom": 7.31, "film_atoms": 6, "film_atoms_near_the_least": 6, "near_means_within_angstrom": 0.35}}, "in_the_top_angstrom_of_a_cell_of_the_bare_face": "1 Nb", "area_angstrom2": 41.6, "film_principal_strains": [0.0005, -0.0197], "angle_as_laid_between_film_shortest_in_plane_bond_and_face_shortest_repeat_degrees": 19.1, "k_mesh": [5, 3, 1], "crystals": ["Nb₂AlC is indexed in P63/mmc, with a = 3.099 Å, c = 13.924 Å, as DFT relaxed it. It started from the Materials Project's entry mp-996162, which PET-MAD relaxed first."], "structure_relaxed_by_PET_MAD": {"cell_angstrom": [[4.648, 2.684, 0.0], [-6.198, 5.368, 0.0], [0.0, 0.0, 31.955]], "elements": ["Nb", "Nb", "Nb", "Nb", "Nb", "C", "C", "C", "C", "C", "Nb", "Nb", "Nb", "Nb", "Nb", "Al", "Al", "Al", "Al", "Al", "Nb", "Nb", "Nb", "Nb", "Nb", "C", "C", "C", "C", "C", "Nb", "Nb", "Nb", "Nb", "Nb", "Al", "Al", "Al", "Al", "Al", "W", "W", "W", "W", "W", "W", "W", "W", "W", "W", "W", "W", "W", "W", "W", "W", "W", "W", "W", "W", "W", "W", "W", "W"], "positions_angstrom": [[-3.036, 3.596, 17.187], [3.11, 3.487, 17.213], [-0.01, 3.653, 17.23], [-1.547, 6.257, 17.261], [-4.713, 6.261, 17.163], [-3.114, 5.384, 15.98], [-1.528, 2.653, 15.998], [0.021, 5.394, 15.968], [-1.558, 8.025, 15.926], [1.523, 2.689, 15.969], [-1.544, 4.475, 14.726], [-0.009, 1.799, 14.71], [1.561, 4.467, 14.716], [-4.646, 4.461, 14.703], [-3.105, 7.149, 14.704], [-3.093, 3.579, 12.449], [3.096, 3.578, 12.444], [-0.003, 3.584, 12.451], [-1.551, 6.256, 12.452], [1.543, 0.896, 12.444], [-1.55, 4.473, 10.206], [0.0, 1.789, 10.206], [1.55, 4.473, 10.206], [-4.648, 4.473, 10.206], [3.099, 1.789, 10.206], [-3.098, 5.368, 8.96], [-1.548, 2.684, 8.96], [0.001, 5.368, 8.96], [-6.197, 5.368, 8.96], [1.551, 2.684, 8.96], [-3.096, 3.58, 7.708], [3.102, 3.58, 7.708], [0.003, 3.58, 7.708], [-1.547, 6.263, 7.708], [-4.646, 6.263, 7.708], [-1.549, 4.473, 5.5], [0.0, 1.789, 5.5], [1.55, 4.473, 5.5], [-4.648, 4.473, 5.5], [3.099, 1.789, 5.5], [0.633, 5.951, 19.714], [2.722, 4.279, 19.742], [-1.35, 7.801, 19.689], [2.994, 7.301, 19.682], [5.122, 5.457, 19.729], [1.004, 9.136, 19.683], [0.824, 7.545, 21.974], [2.881, 5.759, 21.972], [4.965, 3.962, 21.967], [-1.506, 6.204, 21.96], [0.549, 4.41, 21.982], [2.643, 2.627, 21.978], [0.693, 5.98, 24.219], [2.759, 4.19, 24.219], [-1.373, 7.769, 24.219], [3.017, 7.322, 24.219], [5.083, 5.532, 24.219], [0.951, 9.111, 24.219], [0.822, 7.545, 26.454], [2.888, 5.756, 26.454], [4.954, 3.967, 26.454], [-1.502, 6.203, 26.454], [0.564, 4.414, 26.454], [2.63, 2.625, 26.454]]}, "structure_relaxed_by_DFT": {"cell_angstrom": [[4.648, 2.684, 0.0], [-6.198, 5.368, 0.0], [0.0, 0.0, 31.955]], "elements": ["Nb", "Nb", "Nb", "Nb", "Nb", "C", "C", "C", "C", "C", "Nb", "Nb", "Nb", "Nb", "Nb", "Al", "Al", "Al", "Al", "Al", "Nb", "Nb", "Nb", "Nb", "Nb", "C", "C", "C", "C", "C", "Nb", "Nb", "Nb", "Nb", "Nb", "Al", "Al", "Al", "Al", "Al", "W", "W", "W", "W", "W", "W", "W", "W", "W", "W", "W", "W", "W", "W", "W", "W", "W", "W", "W", "W", "W", "W", "W", "W"], "positions_angstrom": [[-3.034, 3.602, 17.169], [3.117, 3.48, 17.189], [-0.0, 3.657, 17.196], [-1.54, 6.262, 17.226], [-4.716, 6.266, 17.14], [-3.121, 5.387, 15.934], [-1.522, 2.669, 15.949], [0.024, 5.397, 15.916], [-1.556, 8.029, 15.88], [1.533, 2.69, 15.909], [-1.544, 4.486, 14.685], [-0.014, 1.798, 14.67], [1.559, 4.476, 14.678], [-4.641, 4.469, 14.666], [-3.101, 7.149, 14.669], [-3.087, 3.582, 12.441], [3.099, 3.579, 12.437], [-0.001, 3.59, 12.444], [-1.547, 6.256, 12.439], [1.543, 0.896, 12.437], [-1.55, 4.473, 10.206], [0.0, 1.789, 10.206], [1.55, 4.473, 10.206], [-4.648, 4.473, 10.206], [3.099, 1.789, 10.206], [-3.098, 5.368, 8.96], [-1.548, 2.684, 8.96], [0.001, 5.368, 8.96], [-6.197, 5.368, 8.96], [1.551, 2.684, 8.96], [-3.096, 3.58, 7.708], [3.102, 3.58, 7.708], [0.003, 3.58, 7.708], [-1.547, 6.263, 7.708], [-4.646, 6.263, 7.708], [-1.549, 4.473, 5.5], [0.0, 1.789, 5.5], [1.55, 4.473, 5.5], [-4.648, 4.473, 5.5], [3.099, 1.789, 5.5], [0.639, 5.951, 19.658], [2.728, 4.253, 19.684], [-1.341, 7.798, 19.642], [2.991, 7.285, 19.635], [5.111, 5.462, 19.667], [1.013, 9.138, 19.63], [0.825, 7.546, 21.912], [2.882, 5.755, 21.907], [4.962, 3.966, 21.898], [-1.505, 6.204, 21.895], [0.546, 4.413, 21.911], [2.641, 2.623, 21.909], [0.692, 5.979, 24.157], [2.758, 4.19, 24.157], [-1.374, 7.768, 24.157], [3.016, 7.321, 24.157], [5.082, 5.531, 24.157], [0.95, 9.11, 24.157], [0.821, 7.544, 26.393], [2.887, 5.755, 26.393], [4.953, 3.966, 26.393], [-1.503, 6.202, 26.393], [0.563, 4.413, 26.393], [2.629, 2.624, 26.393]]}, "notes_on_the_results": {"warnings": ["The ceramic itself would cleave for less than the work of adhesion, at 5.33 J/m²."]}, "run_times": ["search of a film's placings with PET-MAD (64 atoms): 28 s on 16 vCPUs (AMD EPYC).", "r²SCAN+rVV10 relaxation of a slab, 5 runs (24 to 64 atoms): 20 to 121 s each on 16 vCPUs (AMD EPYC)."]}